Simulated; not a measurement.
{"formula": "Y8P4S3", "space_group": "C2/m", "property": "relaxed structure and formation energy", "method": {"name": "r²SCAN", "program": "dft", "known_error": "On compounds other than oxides and halides in our tests, it missed measured formation enthalpies by 0.06 eV per atom and volumes by 1.6% on average. Its competing phases and elements may have used one too. Put on one zero, their energies agreed within 0.13 meV per atom in nine of ten, but about one magnetic run in fifty ended in another state."}, "notes": ["A learned potential took the relaxation's first steps, and DFT finished it. No distortion of lower symmetry was looked for, except any that an order of spins or orbitals brings, so the crystal may be unstable against one.", "The hull is built from a list of measured and predicted phases of these elements, in the same method. Most of those were relaxed by a learned potential and then loosely by DFT, which in a few left the potential's cell as it was.", "In our tests the cohesive energies of 22 transition metals missed by 0.4 eV per atom on average, and a compound carries its elements' errors in proportion.", "The states at the Fermi level are averaged over about 0.1 eV.", "A label such as Y1 counts that element's sites, in the structure's order.", "The formation energy is relative to hcp Y (ferromagnetic in r²SCAN, unlike the real metal; the moments lower that metal by about 40 meV per Y atom), black P (measured enthalpies usually start from red P or else from white P, which lies higher) and orthorhombic S₈.", "Our list of phases has no other structure of this formula, so none was compared."], "values": {"formation_energy_eV_per_atom": -1.957, "energy_above_hull_meV_per_atom": 18, "cohesive_energy_eV_per_atom": 5.65, "band_gap_eV": 0.0, "states_at_fermi_level_per_eV_per_atom": 0.43, "unenhanced_sommerfeld_coefficient_mJ_per_K2_per_mol_of_atoms": 1.01, "density_g_per_cm3": 4.43, "volume_Å3_per_atom": 23.27, "magnetic_order": "none", "dimensions_of_bonding": 3, "is_polar": false, "nearest_neighbours_Å": {"Y–P": 2.74, "Y–S": 2.79}, "neighbours": {"Y1": "3 P (1 at 2.75 and 2 at 2.79 Å) and 2 S at 2.80 Å [YP₃S₂ square pyramid]", "Y2": "3 P (1 at 2.76 and 2 at 2.80 Å) and 3 S (2 at 2.79 and 1 at 2.83 Å) [YP₃S₃ octahedron]", "Y3": "2 P at 2.74 and 2.77 Å and 3 S (2 at 2.80 and 1 at 2.81 Å) [YP₂S₃ square pyramid]", "Y4": "4 P (1 at 2.77, 1 at 2.78 and 2 at 2.79 Å) and 1 S at 2.82 Å [YP₄S square pyramid]", "P1 and P2": "6 Y at 2.74 to 2.78 Å", "P3": "6 Y (4 at 2.79 and 2 at 2.80 Å)", "S1 and S2": "6 Y at 2.79 to 2.83 Å"}, "shortest_distances_of_other_pairs_Å": {"Y–Y": 3.86}, "lowest_mixture_of_other_formulas": [{"formula": "Y2PS", "space_group": "R-3m", "share_of_atoms": 0.533, "formation_energy_eV_per_atom": -2.142, "structure_is_from": "the Materials Project"}, {"formula": "Y3P2S", "space_group": "Immm", "share_of_atoms": 0.4, "formation_energy_eV_per_atom": -2.08, "structure_is_from": "OQMD"}, {"formula": "Y", "share_of_atoms": 0.067}], "energy_above_that_mixture_meV_per_atom": 18}, "structure": {"cell": {"a": 11.16, "b": 11.18, "c": 7.891, "beta": 134.84}, "sites": [["Y", "4g", 0, 0.2464, 0], ["Y", "4h", 0, 0.2531, 0.5], ["Y", "4i", 0.247, 0, 0.49], ["Y", "4i", 0.25, 0, 0.0032], ["P", "2a", 0, 0, 0], ["P", "2d", 0, 0.5, 0.5], ["P", "4e", 0.25, 0.25, 0], ["S", "2c", 0, 0, 0.5], ["S", "4f", 0.25, 0.25, 0.5]], "relaxed_in": "r²SCAN", "before_relaxation": {"source": "a calculated one from the Alexandria database", "space_group": "C2/m", "cell": {"a": 11.168, "b": 11.19, "c": 7.898, "beta": 134.84}, "sites": [["Y", "4g", 0, 0.2466, 0], ["Y", "4h", 0, 0.253, 0.5], ["Y", "4i", 0.2471, 0, 0.4902], ["Y", "4i", 0.2501, 0, 0.0033], ["P", "2a", 0, 0, 0], ["P", "2d", 0, 0.5, 0.5], ["P", "4e", 0.25, 0.25, 0], ["S", "2c", 0, 0, 0.5], ["S", "4f", 0.25, 0.25, 0.5]]}}, "notes_on_the_results": {"notes": ["Through its 2 to 4 P and 1 to 3 S, each Y shares edges with 8 to 12 Y, and corners with 6 to 9 Y (Y–P/S–Y 91 to 180°).", "The relaxed crystal is itself among the listed phases, one from Alexandria.", "No lower state came from starting with parallel spins. The first, coarse run had moments, which died in the relaxation."]}, "run_times": {"relaxation_and_ground_state": ["The learned potential PET-MAD, first guess at the structure, which DFT may not use (15 atoms): 13 s on 4 vCPUs (Intel Xeon).", "r²SCAN single point (15 atoms, 3×3×3 k-mesh, spin-polarised): 22 s on 4 vCPUs (AMD EPYC).", "r²SCAN single point, 4 runs (15 atoms): from 6 s (5×5×5 k-mesh, light settings) to 14 s (5×5×5 k-mesh, spin-polarised, light settings) on 16 vCPUs (AMD EPYC), summing to 45 s.", "r²SCAN relaxation, 2 runs (15 atoms, 5×5×5 k-mesh, spin-polarised, 5 steps): 25 to 28 s each on 16 vCPUs (AMD EPYC).", "r²SCAN single point with band energies (15 atoms, 5×5×5 k-mesh, bands at 168 k-points): 15 s on 16 vCPUs (Intel Xeon).", "Together these used 32 vCPU-minutes."]}}